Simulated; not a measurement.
{"formula": "MnGa2Se2S2", "space_group": "P1", "property": "surface energy and band edges", "of": {"face": "(0 1 -1)", "terminations": ["S, with Ga at 0.49 Å beneath it as cut", "S, with Mn at 0.55 Å beneath it as cut"]}, "method": {"name": "r²SCAN on a slab", "program": "dft"}, "notes": ["The cut breaks 3.0 Ga–S (2.30 Å) and 3.0 Mn–S (2.42 Å) bonds per nm², for the two new faces together.", "The slab's two sides differ, so its energy and stress are their means, and any pair of numbers is in the order of the terminations.", "The slab is bare and stoichiometric. A learned potential (PET-OMat) chose its cut.", "The remaining notes are on the crystal's structure and ground state.", "r²SCAN can choose the wrong magnetic order, or give one to a crystal that really has none."], "caution": "Some of these results are doubtful; see the notes after them.", "structure": {"cell": {"a": 5.564, "b": 5.599, "c": 6.543, "alpha": 114.47, "beta": 114.74, "gamma": 90.1}, "sites": [["Mn", "1a", 0, 0, 0], ["Ga", "1a", 0.259, 0.7622, 0.4985], ["Ga", "1a", 0.4981, 0.5199, 0.9971], ["Se", "1a", 0.1149, 0.1455, 0.726], ["Se", "1a", 0.8683, 0.4003, 0.2699], ["S", "1a", 0.387, 0.8766, 0.2546], ["S", "1a", 0.6096, 0.6309, 0.7425]], "relaxed_in": "r²SCAN", "starting_structure": "a calculated one from the Open Quantum Materials Database", "slab": {"atoms": 70, "thickness_A": 24.6, "surface_cell": {"a": 5.56, "b": 12.04, "gamma": 89.7}}}, "values": {"mean_surface_energy_J_per_m2": null, "ionisation_energy_eV": null, "electron_affinity_eV": null}, "ground_state": {"method": "r²SCAN", "program": "dft", "energy_above_hull_meV_per_atom": 5, "magnetic_order": "antiferromagnetic"}, "notes_on_the_results": {"notes": ["As cut, the slab has an electric field inside, from a polar cut or from charge that passes between its sides, and it wasn't relaxed. Another termination of this face needn't have one. Such a field tilts a slab's levels, and makes its energy depend on its thickness. So its figures are unreliable, and none is given as a value.", "The remaining notes are on the crystal's structure and ground state.", "Without a U, the gap in r²SCAN of a compound with moments on an open d shell can be several times too narrow."], "on_the_method": {"known_error": "None applies, since it gives no value."}}, "run_times": {"this_property": ["The learned potential PET-OMat, first guess at the structure, which DFT may not use (14 atoms): 7 s on 4 vCPUs (Intel Xeon).", "The learned potential PET-OMat, screening and relaxations of candidate slabs, 6 runs (at most 96 atoms): from 46 s (1 face) to 5.8 min (14 faces) on 16 vCPUs (AMD EPYC), summing to 15 min.", "r²SCAN single point, 32 runs (spin-polarised): from 12 s (14 atoms, 40 k-points) to 15 min (70 atoms, 54 k-points, cell with vacuum) on 16 vCPUs (Intel Xeon), summing to 2.4 h.", "r²SCAN single point with band energies (14 atoms, 24 k-points, bands at 1 k-point, spin-polarised): 30 s on 4 vCPUs (Intel Xeon).", "HSE06 single point with band energies (14 atoms, 24 k-points, bands at 5 k-points, spin-polarised): 74 s on 16 vCPUs (Intel Xeon).", "Together these used 43 vCPU-hours.", "These runs were for 10 cuts of its faces together."]}}